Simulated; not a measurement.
{"formula": "C6H5NO7PbS", "space_group": "P-1", "property": "Seebeck coefficient against doping and temperature", "of": {"carriers": "holes"}, "method": {"name": "Boltzmann equation at a constant relaxation time, on r²SCAN's bands with spin–orbit coupling and without rVV10", "program": "The DFT code and BoltzTraP2 26.3.1", "known_error": "In our only tests with gaps over 1 eV in r²SCAN, on three oxides and TiCoSb, whose gaps reach 2.2 eV, it fell short of all 14 measured coefficients, typically by a third. Our checks add no k-points between the lines that a note describes, so a value can occasionally be off by several times what they show, above all where many bands cross near an edge, as in a supercell."}, "notes": ["Each mass is that of one parabolic band with as many holes and the same conductivity or Seebeck coefficient.", "The values without an axis are for grains of all orientations side by side. In so low a symmetry the axes are the conductivity's principal ones, which are found anew at each doping and temperature.", "While one sign of carrier conducts, the coefficient depends on how the relaxation time changes with energy, and not on its length. The second set of values has scattering in proportion to the density of states, which in doped crystals missed measurements by more, nearly always falling short, and sometimes had the wrong sign.", "The highest power factor is sought among the dopings of 10¹⁷ to 10²¹ per cm³ that give the coefficient the carriers' own sign, and leave the Fermi level within 0.5 eV of the gap.", "Doping only moves the Fermi level in the static crystal's bands, which is crude at 10²¹ per cm³. Phonon drag and polarons are left out, and whether the crystal can be so doped or so heated isn't calculated.", "The remaining notes are on the crystal's structure and ground state.", "The gap in r²SCAN+rVV10 is typically 20 to 30% too narrow, by our tests."], "values": {"net_doping_per_cm3": [1e+18, 1e+19, 1e+20, 1e+21], "seebeck_coefficient_microvolt_per_K": {"300 K": [634, 436, 242, 76], "600 K": [702, 503, 305, 108], "900 K": [729, 531, 332, 131]}, "seebeck_coefficient_with_scattering_by_density_of_states_microvolt_per_K": {"300 K": [580, 382, 190, 43], "600 K": [663, 465, 268, 89], "900 K": [706, 508, 310, 120]}, "seebeck_coefficient_by_axis_microvolt_per_K": {"best conducting": {"300 K": [633, 435, 242, 76], "600 K": [702, 503, 306, 109], "900 K": [730, 532, 333, 133]}, "second": {"300 K": [644, 446, 253, 83], "600 K": [709, 510, 312, 112], "900 K": [731, 533, 334, 128]}, "third": {"300 K": [624, 426, 232, 63], "600 K": [688, 490, 292, 94], "900 K": [715, 516, 318, 115]}}, "conductivity_over_relaxation_time_1e18_per_ohm_m_s": {"300 K": [0.014, 0.14, 1.4, 11], "600 K": [0.011, 0.11, 1.1, 8.6], "900 K": [0.0085, 0.085, 0.83, 6.9]}, "conductivity_over_relaxation_time_by_axis_1e18_per_ohm_m_s": {"best conducting": {"300 K": [0.035, 0.35, 3.4, 27], "600 K": [0.026, 0.26, 2.6, 21], "900 K": [0.021, 0.21, 2.0, 17]}, "second": {"300 K": [0.0045, 0.045, 0.45, 3.9], "600 K": [0.0037, 0.037, 0.37, 3.1], "900 K": [0.0029, 0.029, 0.29, 2.4]}, "third": {"300 K": [0.0036, 0.035, 0.34, 2.4], "600 K": [0.0025, 0.025, 0.24, 1.8], "900 K": [0.0018, 0.018, 0.17, 1.4]}}, "fermi_level_below_the_valence_band_top_eV": {"300 K": [-0.13, -0.07, 0.0, 0.1], "600 K": [-0.32, -0.2, -0.07, 0.08], "900 K": [-0.52, -0.34, -0.16, 0.05]}, "conductivity_mass_in_electron_masses": {"300 K": [2.0, 2.0, 2.0, 2.5], "600 K": [2.6, 2.6, 2.6, 3.3], "900 K": [3.3, 3.3, 3.4, 4.1]}, "seebeck_mass_in_electron_masses": {"300 K": [3.0, 3.0, 3.0, 2.6], "600 K": [2.5, 2.5, 2.5, 2.0], "900 K": [2.1, 2.1, 2.0, 1.7]}, "highest_power_factor_over_relaxation_time_1e10_W_per_m_K2_s": {"300 K": 9.9, "600 K": 14, "900 K": 14}, "doping_at_that_power_factor_per_cm3": {"300 K": 3e+20, "600 K": 4e+20, "900 K": 5e+20}, "seebeck_coefficient_at_that_power_factor_microvolt_per_K": {"300 K": 157, "600 K": 188, "900 K": 196}, "gap_of_these_bands_eV": 2.18}, "structure": {"cell": {"a": 5.376, "b": 7.051, "c": 12.454, "alpha": 88.55, "beta": 85.86, "gamma": 74.4}, "sites": [["N", "2i", 0.0007, 0.2231, 0.4827], ["H", "2i", 0.0678, 0.8077, 0.7066], ["H", "2i", 0.1702, 0.0895, 0.2149], ["H", "2i", 0.3124, 0.0819, 0.6387], ["H", "2i", 0.3788, 0.4776, 0.438], ["H", "2i", 0.4214, 0.3421, 0.2554], ["Pb", "2i", 0.2027, 0.6914, 0.943], ["C", "2i", 0.0292, 0.7038, 0.41], ["C", "2i", 0.0879, 0.5568, 0.2006], ["C", "2i", 0.1194, 0.2784, 0.7662], ["C", "2i", 0.1527, 0.2069, 0.6626], ["C", "2i", 0.2406, 0.5451, 0.3801], ["C", "2i", 0.2662, 0.4713, 0.2779], ["O", "2i", 0.0184, 0.8586, 0.7798], ["O", "2i", 0.1128, 0.4876, 0.103], ["O", "2i", 0.1705, 0.1019, 0.9539], ["O", "2i", 0.1786, 0.7102, 0.5775], ["O", "2i", 0.2004, 0.0996, 0.4522], ["O", "2i", 0.4629, 0.3023, 0.8973], ["O", "2i", 0.5039, 0.9836, 0.8133], ["S", "2i", 0.3318, 0.1588, 0.8631]], "relaxed_in": "r²SCAN+rVV10", "starting_structure": "a measured one from the Crystallography Open Database"}, "ground_state": {"method": "r²SCAN+rVV10", "program": "dft", "energy_above_hull_meV_per_atom": 331, "magnetic_order": "none"}, "notes_on_the_results": {"notes": ["The bands have a gap of 2.18 eV, against a gap of 2.19 eV without spin–orbit coupling.", "The sums count the calculated bands' states within 1.2 eV of the band edges, with BoltzTraP2's limit on the Fermi function's argument (fd._FD_XMAX) set to 60. For the second set, our script finds the mean squared velocity at each energy in bins of 0.005 meV, on up to eight randomly shifted k-meshes.", "BoltzTraP2 interpolated the bands from 1,156 k-points that symmetry leaves distinct, and misses further points near the edges by about 1 meV. The crystal's lattice planes lie up to 12.4 Å apart, so each k-point near a band edge was put on a line of 16 across the zone, at right angles to those planes. As a check, the sums were repeated with lines of half as many, and with a Fourier series that is smoother from one line to the next, each time with other random shifts. That changes the given tables of Seebeck coefficients and conductivities by 3% or less, with a coefficient's size taken as at least 86 μV/K and at most 500.", "The remaining notes are on the crystal's structure and ground state.", "Its volume ends 5% smaller than in the measured structure from which it began. The calculation leaves out thermal and zero-point expansion."]}, "run_times": {"this_property": ["r²SCAN single point, 2 runs (42 atoms): 8 s (24 k-points) and 29 s (96 k-points) on 16 vCPUs (AMD EPYC).", "r²SCAN single point with band energies, 3 runs (42 atoms, 24 k-points): from 10 s (bands at 15 k-points) to 27 s (bands at 108 k-points) on 16 vCPUs (AMD EPYC), summing to 55 s.", "r²SCAN+SOC single point with band energies, 2 runs (42 atoms, 24 k-points): 1.8 min (bands at 52 k-points) and 3.9 min (bands at 184 k-points) on 16 vCPUs (Intel Xeon).", "r²SCAN+SOC single point with band energies, 5 runs (42 atoms, 24 k-points): from 2.6 min to 3.9 min (both of those: bands at 193 k-points) on 16 vCPUs (Intel Xeon), summing to 16 min.", "BoltzTraP2, band interpolation and Boltzmann transport, 3 runs (42 atoms, 8 bands): from 8 s (580 irreducible k-points) to 25 s (1,156 irreducible k-points) on 4 vCPUs (AMD EPYC), summing to 53 s.", "Together these used 6.2 vCPU-hours."]}}